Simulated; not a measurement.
{"formula": "Mn3SnN", "space_group": "Pm-3m", "property": "vacancy", "of": {"defect": "N vacancy", "charge": 0}, "method": {"name": "r²SCAN supercell, relaxed in a fixed cell", "program": "dft", "known_error": "In 25 pure metals the vacancy's energy was 0.3 eV from the measured one on average and up to 1.1 eV off; no alloy or metallic compound was checked, and of magnetic compounds only two oxides, whose O vacancies were 0.3 and 0.9 eV too high."}, "notes": ["It is in an antiferromagnetic supercell of 60 atoms that repeats every 10.0 Å.", "In the compound the chemical potential of N is at most its element's, and wherever it is lower, the vacancy costs less by as much.", "The values leave out spin–orbit coupling.", "The remaining notes are on the crystal's structure and ground state.", "A non-collinear magnetic order, of which none was calculated, may be lower.", "r²SCAN can give a metal moments that are too large, or that the real one lacks, and can choose the wrong order.", "r²SCAN's large moments on Mn made several metals' volumes over 5% too large in our tests."], "caution": "The crystal's structure or ground state is in some doubt; see the notes after the results.", "structure": {"cell": {"a": 4.087}, "sites": [["Mn", "3c", 0, 0.5, 0.5], ["Sn", "1a", 0, 0, 0], ["N", "1b", 0.5, 0.5, 0.5]], "relaxed_in": "r²SCAN", "starting_structure": "a measured one from the Crystallography Open Database"}, "values": {"formation_energy_with_its_atom_put_in_its_element_eV": 1.99, "the_same_with_no_atom_moved_eV": 2.09, "element_as": "N₂ molecules", "change_of_net_moment_muB": 0.0}, "ground_state": {"method": "r²SCAN", "program": "dft", "energy_above_hull_meV_per_atom": 0, "magnetic_order": "antiferromagnetic", "kind_of_order_is_decided_in_this_method": false}, "notes_on_the_results": {"notes": ["Relaxing moves the nearest atoms: 6 Mn by 0.03 Å outwards.", "A learned potential (PET-OMat) gave DFT its first guess, and found no other low minimum by pushing the atoms around this vacancy.", "The remaining notes are on the crystal's structure and ground state.", "The magnetic order is undecided, since the lowest states are too close to rank with confidence.", "In its magnetic order, a distortion strains the crystal by up to 2.7%, which is averaged out in the structure that is given."]}, "run_times": {"this_property": ["The learned potential PET-OMat, relaxations of a supercell with a vacancy (59 atoms, 1 defect position): 80 s on 16 vCPUs (AMD EPYC).", "r²SCAN relaxation in a fixed cell, 2 runs (3×3×3 k-mesh, spin-polarised): 2.5 min (60 atoms, 4 steps) and 3.4 min (59 atoms, 5 steps) on 16 vCPUs (AMD EPYC).", "r²SCAN single point, 3 runs (spin-polarised): from 85 s (10 atoms, 1,260 k-points) to 11 min (59 atoms, 210 k-points) on 16 vCPUs (AMD EPYC), summing to 14 min.", "r²SCAN single point (10 atoms, 162 k-points, spin-polarised): 25 s on 4 vCPUs (AMD EPYC).", "Together these used 5.7 vCPU-hours.", "Its runs, timed or not, include those on the perfect crystal, but not any shared ones behind its element's energy."]}}